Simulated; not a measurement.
{"formula": "MnPS3", "space_group": "C2/m", "property": "relaxed structure and ground state", "method": {"name": "r²SCANh", "program": "dft", "in_general": "The crystal is relaxed with density functional theory in a plane-wave PAW code, using r²SCANh, a hybrid of r²SCAN with a tenth of exact exchange, with spin. DFT starts from a learned potential's guess (PET-MAD or PET-OMat) where that lies near the starting structure, and from the starting structure too where the guess goes far. A few collinear magnetic orders are tried wherever a moment survives, and the relaxation keeps the starting symmetry unless such an order lowers it. All this is at 0 K, for perfectly ordered crystals, without zero-point energy, spin–orbit coupling, a Hubbard U or long-range dispersion forces. Here r²SCAN relaxes each crystal first and searches its magnetic orders. r²SCANh then relaxes it again on a coarser k-mesh, and its energy is corrected to the usual mesh by the change that r²SCAN shows between the two. That leaves an error of about 2 meV per atom in an insulator, and up to 20 in a metal. Where both functionals give a crystal no moments and a gap of over 0.15 eV, and r²SCAN shows that the coarser mesh displaces its structure, that is corrected in the same way."}, "structure": {"cell": {"a": 6.075, "b": 10.525, "c": 7.043, "beta": 106.45}, "sites": [["Mn", "4g", 0, 0.167, 0], ["P", "4i", 0.4464, 0, 0.8377], ["S", "4i", 0.2565, 0, 0.2394], ["S", "8j", 0.2399, 0.339, 0.24]], "relaxed_in": "r²SCANh", "starting_structure": "a calculated one from the Materials Project", "before_relaxation": {"space_group": "C2/m", "cell": {"a": 6.076, "b": 10.515, "c": 7.053, "beta": 106.48}, "sites": [["Mn", "4g", 0, 0.1668, 0], ["P", "4i", 0.4462, 0, 0.8378], ["S", "4i", 0.2564, 0, 0.2391], ["S", "8j", 0.2405, 0.3387, 0.2391]]}}, "values": {"volume_Å3_per_atom": 21.59, "density_g_per_cm3": 2.8, "formation_energy_eV_per_atom": -0.735, "band_gap_eV": 2.96, "least_direct_gap_eV": 3.0, "magnetic_order": "antiferromagnetic", "net_spin_moment_μB_per_formula_unit": 0.0, "largest_atomic_spin_moment_μB": 4.44}, "notes_on_the_results": {"notes": ["Relaxed MnPS₃: space group C2/m, 10 atoms in the primitive cell, 21.59 Å³ per atom, 2.80 g/cm³", "Neighbours: Mn has 6 S at 2.62 Å [MnS₆ octahedron, angles 86 to 96°]. P has 3 S at 2.03 Å and 1 P at 2.19 Å. S1 has 1 P at 2.03 Å and 2 Mn at 2.62 Å. S2 has 1 P at 2.03 Å and 2 Mn at 2.62 Å. The shortest Mn–Mn distance is 3.50 Å.", "The strongest bonds, judged by their lengths, form layers, and the shortest contact between those is S–S at 4.01 Å.", "Formation energy: −0.735 eV per atom, from antiferromagnetic δ-Mn (space group Im-3m, not its usual form), black P (space group Cmce; measured enthalpies usually start from red P or else from white P, which lies higher) and orthorhombic S₈ (space group Fddd).", "Magnetism: antiferromagnetic, with no net moment. Spins are opposed in all of the Mn–Mn pairs at 3.51 Å. The spins form alternating (010) layers, 1.8 to 3.5 Å apart. The moments within atomic spheres, whose radii are about 0.4 of each atom's shortest bond and so grow with it, are Mn ±4.44 μB. r²SCAN searched the magnetic orders from 12 collinear starts, and its best with opposed spins was then relaxed in r²SCANh, as were parallel spins. In r²SCANh it lies 39 meV per Mn below them. In r²SCAN itself, the best order with opposed spins lies 54 meV per Mn below parallel spins.", "r²SCAN had relaxed the crystal to 21.49 Å³ per atom.", "Band gap (r²SCANh): 2.96 eV, indirect, from a point near k = (0.39, 1, −0.31) to a point near k = (0.66, 0, −0.37). The least direct gap is 3.00 eV, at a point near k = (0.33, 1, −0.33). On this structure r²SCAN's gap is 2.06 eV, and its least direct gap is 2.11 eV. Here k is in the reciprocal axes of the conventional cell."]}, "run_times": {"this_calculation": ["r²SCAN single point, 5 runs (10 atoms, spin-polarised): from 9 s (45 k-points) to 13 s (3×3×3 k-mesh) on 4 vCPUs, summing to 56 s.", "r²SCAN single point, 13 runs (spin-polarised): from 5 s (20 atoms, 32 k-points, light settings) to 29 s (10 atoms, 180 k-points) on 16 vCPUs, summing to 1.7 min.", "r²SCAN relaxation, 4 runs (10 atoms, spin-polarised): from 10 s (180 k-points, 2 steps) to 66 s (80 k-points, 9 steps) on 16 vCPUs, summing to 1.8 min.", "r²SCANh single point, 2 runs (10 atoms, 3×3×3 k-mesh, spin-polarised): 13 to 16 s each on 16 vCPUs (AMD EPYC).", "PBEsol+U single point, 2 runs (10 atoms, 18 k-points, spin-polarised): 9 to 10 s each on 4 vCPUs (Intel Xeon).", "r²SCANh single point, 2 runs (10 atoms, 3×3×3 k-mesh, spin-polarised): 44 to 51 s each on 16 vCPUs (AMD EPYC).", "r²SCANh relaxation, 2 runs (10 atoms, 3×3×3 k-mesh, spin-polarised, 5 steps): 27 to 29 s each on 16 vCPUs (AMD EPYC).", "r²SCAN single point with band energies, 3 runs (10 atoms, 180 k-points, spin-polarised): from 16 s (bands at 38 k-points) to 30 s (bands at 99 k-points) on 16 vCPUs, summing to 65 s.", "r²SCANh single point with band energies (10 atoms, 36 k-points, bands at 3 k-points, spin-polarised): 32 s on 16 vCPUs (AMD EPYC).", "Together these used 2.2 vCPU-hours."]}}